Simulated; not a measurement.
{"formula": "Pb5Ti5O14", "space_group": "P1", "property": "relaxed structure and formation energy", "method": {"name": "r²SCAN+U (U = 1.4 eV on Ti)", "program": "dft", "known_error": "On oxides and halides with a U in our tests, it missed measured formation enthalpies by 0.03 eV per atom and volumes by 1% on average. Its competing phases and elements may have used any of our builds. Put on one zero, their energies agreed within 0.13 meV per atom in nine of ten, but about one magnetic run in fifty ended in another state."}, "notes": ["A learned potential took the relaxation's first steps, and DFT finished it. No distortion of lower symmetry was looked for, except any that an order of spins or orbitals brings, so the crystal may be unstable against one.", "The values with spin–orbit coupling rest on a further run, with no atom moved. All the others leave it out. In our tests on four compounds of Pb, formation energies lay 0.12 eV per atom below measured enthalpies on average without the coupling, and 0.03 below with it.", "The hull is built from a list of measured and predicted phases of these elements, in the same method. Most of those were relaxed by a learned potential and then loosely by DFT, which in a few left the potential's cell as it was.", "The energies of the metals with a U, and of O₂, F₂ and Cl₂, each have a shift that is fitted to measured formation enthalpies.", "A label such as Pb1 counts that element's sites, in the structure's order.", "The formation energy is relative to fcc Pb, Ti's fitted energy and O₂'s fitted energy.", "Our list of phases has no other structure of this formula, so none was compared.", "The relaxed crystal is itself among the listed phases, one from the Materials Project.", "In our tests on oxides, the gap in r²SCAN with a U missed measured ones by 0.5 eV on average, and was about as often too wide as too narrow."], "caution": "Some of these results are doubtful; see the notes after them.", "values": {"formation_energy_eV_per_atom": -2.433, "energy_above_hull_meV_per_atom": 108, "band_gap_eV": 0.91, "density_g_per_cm3": 7.41, "volume_Å3_per_atom": 14.0, "magnetic_order": "none", "formation_energy_with_spin_orbit_eV_per_atom": -2.372, "band_gap_with_spin_orbit_eV": 0.96, "dimensions_of_bonding": 3, "is_polar": true, "nearest_neighbours_Å": {"Ti–O": 1.73, "Pb–O": 2.43}, "neighbours": {"Pb1": "7 O at 2.43 to 3.06 Å and 2 Ti at 3.33 and 3.34 Å [1 more O at 3.46 Å]", "Pb2": "7 O at 2.43 to 3.02 Å and 4 Ti at 3.34 to 3.44 Å [1 more O at 3.45 Å]", "Pb3, Pb4 and Pb5": "8 O at 2.46 to 2.82 Å", "Ti1 and Ti4": "4 O at 1.75 to 1.94 Å and 4 Pb at 3.33 to 3.39 Å", "Ti2, Ti3 and Ti5": "5 O (1 at 1.73 to 1.75 and 4 at 1.96 to 2.01 Å) [TiO₅ square pyramid]", "O1, O5 and O8": "1 Ti at 1.73 to 1.75 Å and 4 Pb at 2.70 to 3.00 Å", "O2, O3, O4, O6, O7, O9, O10, O12 and O13": "2 Ti at 1.90 to 2.01 Å (150 to 156° apart) and 2 Pb at 2.43 to 2.58 Å", "O11 and O14": "1 Ti at 1.74 to 1.75 Å and 3 Pb at 2.76 to 2.82 Å"}, "shortest_distances_of_other_pairs_Å": {"Pb–Pb": 3.41, "Ti–Ti": 3.78}, "lowest_mixture_of_other_formulas": [{"formula": "PbTiO3", "space_group": "P4mm", "share_of_atoms": 0.729, "formation_energy_eV_per_atom": -2.552, "structure_is_from": "the Materials Project"}, {"formula": "PbTi3O7", "space_group": "P2_1/m", "share_of_atoms": 0.229, "formation_energy_eV_per_atom": -2.968, "structure_is_from": "the Materials Project"}, {"formula": "Pb", "share_of_atoms": 0.042}], "energy_above_that_mixture_meV_per_atom": 108}, "structure": {"cell": {"a": 5.984, "b": 7.084, "c": 8.531, "alpha": 77.28, "beta": 72.55, "gamma": 82.97}, "sites": [["Pb", "1a", 0, 0, 0], ["Pb", "1a", 0.1809, 0.8261, 0.6362], ["Pb", "1a", 0.4118, 0.6263, 0.2192], ["Pb", "1a", 0.6119, 0.4287, 0.8151], ["Pb", "1a", 0.8041, 0.2217, 0.4086], ["Ti", "1a", 0.0508, 0.523, 0.0136], ["Ti", "1a", 0.227, 0.3495, 0.6018], ["Ti", "1a", 0.4349, 0.1352, 0.2091], ["Ti", "1a", 0.617, 0.9587, 0.7981], ["Ti", "1a", 0.8342, 0.7418, 0.4049], ["O", "1a", -0.0099, 0.2012, 0.6758], ["O", "1a", -0.0027, 0.682, 0.1818], ["O", "1a", 0.0919, 0.5851, 0.4852], ["O", "1a", 0.1906, 0.4904, 0.7849], ["O", "1a", 0.2019, 0.9861, 0.2852], ["O", "1a", 0.3009, 0.3759, 0.0864], ["O", "1a", 0.3985, 0.2872, 0.383], ["O", "1a", 0.42, 0.7749, 0.8882], ["O", "1a", 0.4811, 0.1855, 0.6855], ["O", "1a", 0.6007, 0.0796, 0.9834], ["O", "1a", 0.6085, 0.5835, 0.4812], ["O", "1a", 0.6922, 0.9775, 0.2859], ["O", "1a", 0.7958, 0.8845, 0.5874], ["O", "1a", 0.7959, 0.3962, 0.0804]], "relaxed_in": "r²SCAN+U (U = 1.4 eV on Ti)", "before_relaxation": {"source": "a calculated one from the Alexandria database", "space_group": "P1", "cell": {"a": 6.235, "b": 7.283, "c": 8.485, "alpha": 78, "beta": 73.2, "gamma": 79.54}, "sites": [["Pb", "1a", 0, 0, 0], ["Pb", "1a", 0.1768, 0.829, 0.6406], ["Pb", "1a", 0.4082, 0.6278, 0.222], ["Pb", "1a", 0.6076, 0.4282, 0.8184], ["Pb", "1a", 0.8014, 0.2201, 0.41], ["Ti", "1a", 0.0532, 0.5238, 0.0154], ["Ti", "1a", 0.2265, 0.3551, 0.6013], ["Ti", "1a", 0.4391, 0.1375, 0.2104], ["Ti", "1a", 0.6147, 0.9638, 0.7978], ["Ti", "1a", 0.8358, 0.7435, 0.4052], ["O", "1a", 0.004, 0.2178, 0.6697], ["O", "1a", 0.0041, 0.6911, 0.1775], ["O", "1a", 0.097, 0.5913, 0.4821], ["O", "1a", 0.1938, 0.5012, 0.7834], ["O", "1a", 0.2203, 0.9988, 0.2814], ["O", "1a", 0.3059, 0.379, 0.0853], ["O", "1a", 0.4067, 0.2949, 0.3814], ["O", "1a", 0.4363, 0.7866, 0.8843], ["O", "1a", 0.4828, 0.1926, 0.6862], ["O", "1a", 0.6114, 0.084, 0.9821], ["O", "1a", 0.6275, 0.5927, 0.4755], ["O", "1a", 0.6958, 0.981, 0.2881], ["O", "1a", 0.8034, 0.8902, 0.5881], ["O", "1a", 0.8086, 0.4107, 0.0766]]}}, "notes_on_the_results": {"notes": ["Through their 7 O, Pb1 and Pb2 each share faces with 3 Pb, edges with 1 Pb and 2 Ti, and corners with 4 Pb and 6 Ti. Through their 8 O, Pb3 to Pb5 each share faces with 4 Pb, edges with 4 Ti, and corners with 4 Pb and 4 Ti. Through their 4 O, Ti1 and Ti4 each share edges with 2 Pb, and corners with 6 Pb and 3 Ti (Ti–O–Ti 151 to 156°). Through their 5 O, Ti2, Ti3 and Ti5 each share edges with 4 Pb, and corners with 4 Pb and 4 Ti (Ti–O–Ti 150 to 156°).", "No moments survive from a start with parallel spins.", "Occupations of the d shells' natural orbitals, out of 1 for each spin, with U = 1.4 eV on Ti: Ti1, 0.30, 0.28, 0.21, 0.20, 0.14 in both spins; Ti2, 0.29, 0.27, 0.20 × 2, 0.14 in both spins; Ti3, 0.29, 0.26, 0.21 × 2, 0.13 in both spins; Ti4, 0.31, 0.28, 0.21, 0.20, 0.14 in both spins. Other sites are left out.", "Whether the band gap is direct is left open, since the calculated cell is nearly 5 copies of a smaller one, whose bands it folds together."]}, "run_times": {"relaxation_and_ground_state": ["The learned potential PET-MAD, first guess at the structure, which DFT may not use (24 atoms): 15 s on 4 vCPUs (Intel Xeon).", "r²SCAN+U single point, 3 runs (24 atoms): from 61 s (32 k-points, spin-polarised) to 1.9 min (40 k-points) on 4 vCPUs, summing to 4.5 min.", "r²SCAN+U relaxation, 2 runs (24 atoms): 71 s (32 k-points, 9 steps) and 80 s (60 k-points, 2 steps) on 4 vCPUs (Intel Xeon 6975P-C).", "r²SCAN+U relaxation (24 atoms, 144 k-points, 2 steps): 47 s on 16 vCPUs (Intel Xeon).", "r²SCAN+U single point with band energies (24 atoms, 144 k-points, bands at 239 k-points): 5 s on one H100 GPU.", "r²SCAN+U single point with band energies (24 atoms, 144 k-points, bands at 52 k-points): 3.5 min on 4 vCPUs (Intel Xeon Platinum 8488C).", "r²SCAN+U+SOC single point with band energies (24 atoms, 40 k-points, bands at 13 k-points): 56 s on 16 vCPUs (Intel Xeon).", "Together these used 71 vCPU-minutes and 5 s of an H100."]}}